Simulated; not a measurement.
{"formula": "Ge", "space_group": "Fd-3m", "property": "point defect", "of": {"defect": "Sb on Ge's site", "site": ["Ge", "32e", 0.2169, 0.2169, 0.2169]}, "method": {"name": "HSE06 supercell at one k-point, with the atoms held where r²SCAN left them after a search in PBEsol, and corrected for its size", "program": "VASP 6.6.1, with our DFT code for the band gap and the permittivities, and pydefect 0.10.1 for the correction", "known_error": "Twenty donors' levels were 0.13 eV from measured ones on average, but the eight deeper than 0.1 eV were 0.3 off and the worst 1.2."}, "notes": ["A DX centre isn't ruled out, since the search has missed that deep state of charge −1 in other such donors. Only the nearest neighbours are listed, so longer bonds may be left out.", "A shallow level's depth isn't the hybrid's own, since the model takes its mass and permittivity from the study in r²SCAN."], "caution": "Some of these results are doubtful; see the notes after them.", "values": {"host_band_gap_eV": 1.42, "stable_charges": [1, 0], "transition_levels": [{"charges": "+1/0", "above_valence_band_eV": 1.4, "below_conduction_band_eV": 0.02, "kind": "shallow donor"}]}, "measured": ["Measured on Ge (diamond, Fd-3m): defect level below the conduction band 0.0096 eV (for Sb, donor).", "Measured on Ge (phase not stated): defect level below the conduction band 9.6 meV (for Sb, 9 K, donor, optical absorption).", "Measured on Ge (phase not stated): defect level below the conduction band 0.0097 eV (for Sb, 50 to 200 K, donor, electrical measurement).", "Measured on Ge (diamond, Fd-3m): defect level below the conduction band 0.01 eV (for Sb, donor)."], "structure": {"origin_choice": 2, "cell": {"a": 15.249}, "sites": [["Ge", "8a", 0.125, 0.125, 0.125], ["Ge", "32e", 0.2169, 0.2169, 0.2169], ["Ge", "96g", 0.0674, 0.0674, 0.3704]], "relaxed_in": "r²SCAN", "starting_structure": "a calculated one from the Materials Project"}, "ground_state": {"method": "r²SCAN", "program": "our DFT code", "energy_above_hull_meV_per_atom": 45, "magnetic_order": "none"}, "notes_on_the_results": {"notes": ["Charges from +1 to −1 were calculated, in a supercell of 68 atoms whose images lie 10.8 Å apart. There, at one mean-value k-point, away from Γ, VASP relaxed ten defect structures with PBEsol, and then, with r²SCAN, the best at each charge that the defect held. A relaxation stops, often at its first step in the second functional, once it is predicted to gain under 4 meV more in the first or 8 meV in the second, and that gain is counted. One that runs out of steps may have up to 50 meV left. The size correction (after Kumagai and Oba) uses a static permittivity of 11.6. Of three sites it is on the one that is lowest at a charge of +1, by 0.02 and 0.03 eV in PBEsol. Its other charges were started only there, and on another site its levels may differ.", "VASP then ran HSE06 on two of the defect's structures and on the perfect cell, with the atoms held. Those are the states that were stable in r²SCAN or might become so, and the hybrid hasn't tested any other charge. The valence-band top is the perfect cell's highest level, moved by r²SCAN's step from its k-point to the true top, and the gap of 1.4 eV is HSE06's by our DFT code.", "As the Fermi level rises through the gap, the defect's charge goes from +1 to 0. (+1/0) is shallow: no deeper state of its electron was found, and a hydrogen-like model with a calculated band mass of 0.2 free-electron masses binds it by roughly 0.02 eV. No negative state was found to be stable in the gap.", "Counting from the valence-band top, the study from r²SCAN's energies, in the same gap, has (+1/0) shallow, about 0.02 eV from the conduction-band bottom by a hydrogen-like model.", "At a charge of +1, it has 4 Ge at 2.59 to 2.62 Å, where Ge had 4 Ge at 2.43 to 2.45 Å.", "In HSE06 some of the charge is in a band at a charge of 0, so that state is left out.", "These further numbers aren't settled. A state at a charge of 0 isn't counted, since some of the charge is in a band. If it is counted, then by HSE06's own states, at +1 and 0, (+1/0) lies 0.43 eV inside the conduction band. The energy of so spread an electron depends on the cell. At its one k-point, the perfect crystal's lowest empty level lies 0.69 eV above the conduction-band bottom, and the electron gains up to 0.07 eV by exchange with itself.", "The remaining notes are on the crystal's structure and ground state.", "Another structure of this formula, a measured one (COD 9011999) in space group Fd-3m too but with its atoms arranged differently, lies 44 meV per atom below the crystal.", "At its size, the gap in r²SCAN is typically 20 to 40% too narrow, by our tests, and can be under half the real one."]}, "run_times": {"this_property": ["Our DFT code, r²SCAN single point (34 atoms, 16 k-points): 17 s on 4 vCPUs (AMD EPYC).", "Our DFT code, HSE06 single point with band energies (34 atoms, 16 k-points, bands at 1 k-point): 1.9 min on 32 vCPUs (AMD EPYC).", "Our DFT code, r²SCAN single point with band energies (34 atoms, 3×3×3 k-mesh, bands at 4 k-points): 10 s on 16 vCPUs (AMD EPYC).", "Our DFT code, r²SCAN DFPT Γ-point phonons, permittivity and Born charges with their ground state (34 atoms, 3×3×3 k-mesh, 4×4×4 k-mesh for the density and further k-points of its own for the field's response): 4.8 min on 16 vCPUs (AMD EPYC).", "pydefect, finite-size charge corrections, 10 runs: 3 to 4 s each on 4 vCPUs (AMD EPYC), summing to 31 s.", "Its runs, timed or not, include those on the perfect crystal, and the semilocal search for the defect's structures."]}}